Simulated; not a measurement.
{"formula": "Ca7Ni4Sn13", "space_group": "P4/m", "property": "Mössbauer parameters", "of": {"nucleus": "119Sn"}, "method": {"name": "r²SCAN", "program": "dft", "known_error": "In our tests its isomer shifts missed 27 measured ones by 0.12 mm/s on average, and its splittings were typically a quarter off, and too large for tin(II)."}, "notes": ["The parameters are for atoms at rest. Velocities are for the γ ray of 23.87 keV. The splitting has the sign of eQVzz, for the excited level's tabulated quadrupole moment Q of −132 mb (Stone, IAEA, INDC(NDS)-0833, 2021). A site's number counts its element's sites in the structure's order.", "The isomer shift is against CaSnO₃ or SnO₂, from the density at the nucleus by a straight line that is fitted to the measured shifts of 27 sites. How well it ranks similar crystals hasn't been tested.", "Spin–orbit coupling is left out, which can move the gradients at and beside Sn. In our tests it moved some heavy elements' by next to nothing, and Bi's in Bi₂Se₃ by over half."], "structure": {"cell": {"a": 11.209, "c": 4.586}, "sites": [["Ca", "1a", 0, 0, 0], ["Ca", "2f", 0, 0.5, 0.5], ["Ca", "4k", 0.3299, 0.3386, 0.5], ["Ni", "4j", 0.1194, 0.7255, 0], ["Sn", "1c", 0.5, 0.5, 0], ["Sn", "4j", 0.1104, 0.2844, 0], ["Sn", "4j", 0.2134, 0.5192, 0], ["Sn", "4k", 0.076, 0.8091, 0.5]], "relaxed_in": "r²SCAN", "starting_structure": "a measured one from the Crystallography Open Database"}, "values": {"sites": {"Sn1": {"isomer_shift_mm_per_s": 2.14, "quadrupole_splitting_mm_per_s": 1.96, "Vzz_1e21_V_per_m2": -23.7, "asymmetry": 0, "Vzz_axis": "along c"}, "Sn2": {"isomer_shift_mm_per_s": 2.0, "quadrupole_splitting_mm_per_s": 1.23, "Vzz_1e21_V_per_m2": -14.2, "asymmetry": 0.52, "Vzz_axis": "at right angles to c"}, "Sn3": {"isomer_shift_mm_per_s": 2.0, "quadrupole_splitting_mm_per_s": -1.22, "Vzz_1e21_V_per_m2": 13.6, "asymmetry": 0.71, "Vzz_axis": "at right angles to c"}, "Sn4": {"isomer_shift_mm_per_s": 2.15, "quadrupole_splitting_mm_per_s": -1.93, "Vzz_1e21_V_per_m2": 23.2, "asymmetry": 0.13, "Vzz_axis": "at right angles to c"}}, "mean_isomer_shift_mm_per_s": 2.05}, "ground_state": {"method": "r²SCAN", "program": "dft", "energy_above_hull_meV_per_atom": 1, "magnetic_order": "none"}, "notes_on_the_results": {"notes": ["By Löwdin's projections, Sn1's valence shell holds 1.47 s and 2.86 p electrons, of which the p orbital along the axis of Vzz holds 1.22 electrons, and the two across it 0.82 each on average; Sn2's valence shell holds 1.45 s and 2.84 p electrons, of which the p orbital along the axis of Vzz holds 1.06 electrons, and the two across it 0.89 each on average; Sn4's valence shell holds 1.50 s and 2.78 p electrons, of which the p orbital along the axis of Vzz holds 0.76 electrons, and the two across it 1.01 each on average. These counts move charge from anions to cations, so they compare only between sites with like neighbours, and to about 0.03 electron. In our tests such counts followed large changes of a gradient, but not always those of about 10%. In a few test crystals an s electron was worth about +3.6 mm/s of shift, and a p electron −0.4."]}, "run_times": {"this_property": ["r²SCAN single point with electric field gradients, 2 runs (24 atoms): 35 s (192 k-points) and 44 s (324 k-points) on 16 vCPUs (AMD EPYC).", "r²SCAN single point (24 atoms, 192 k-points): 57 s on 16 vCPUs (AMD EPYC).", "Together these used 36 vCPU-minutes."]}}